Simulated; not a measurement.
{"formula": "YCr4Al8", "space_group": "I4/mmm", "property": "surface energy and work function", "of": {"face": "(1 0 1)", "terminations": ["Al, with Al at 0.33 Å and Cr2Al2 at 1.02 Å beneath it as cut", "YCr2Al2, with Al at 1.23 Å beneath it as cut"]}, "method": {"name": "r²SCAN on a slab", "program": "dft", "known_error": "In our r²SCAN tests on four faces of Fe and Ni, work functions were 0.25 to 1.0 eV too low, and Fe's mean surface energy matched measurement; other magnets' are untested."}, "notes": ["The slab was started in the crystal's magnetic order, and no other was tried at the face.", "The surface stress is rough: in our test on one face of a metal, it went from 0.8 to 1.9 N/m with the mesh and the thickness.", "The moments are sizes, for each element's outermost atoms, however deep those lie. Each is within a sphere whose radius is about 0.4 of its atom's shortest bond, so a change in that bond at the face changes the value by that alone.", "The cut breaks 21.3 Al–Al (2.82 to 3.23 Å), 17.1 Cr–Al (2.61 to 2.75 Å), 10.7 Y–Al (3.14 to 3.30 Å), 4.3 Cr–Cr (2.60 Å) and 4.3 Y–Cr (3.44 Å) bonds per nm², for the two new faces together.", "The slab's two sides differ, so its energy and stress are their means, and any pair of numbers is in the order of the terminations.", "The slab is bare and stoichiometric. A learned potential (PET-OMat) chose its cut and starting positions, from which r²SCAN relaxed it, with its middle held. A reconstruction may have been missed, and no other thickness was tried.", "The remaining notes are on the crystal's structure and ground state.", "r²SCAN can give a metal moments that are too large, or that the real one lacks, and can choose the wrong order."], "structure": {"cell": {"a": 9.014, "c": 5.191}, "sites": [["Y", "2a", 0, 0, 0], ["Cr", "8f", 0.25, 0.25, 0.25], ["Al", "8i", 0.3487, 0, 0], ["Al", "8j", 0.2742, 0.5, 0]], "relaxed_in": "r²SCAN", "starting_structure": "a calculated one from the Materials Project", "slab": {"atoms": 78, "thickness_A": 13.5, "surface_cell": {"a": 9.01, "b": 10.4, "gamma": 90.0}}}, "values": {"mean_surface_energy_J_per_m2": 1.64, "work_function_eV": [4.38, 3.89], "mean_tensile_surface_stress_averaged_over_directions_N_per_m": 0.3, "outer_atoms_move_out_from_slab_middle_A": [{"Al": -0.16}, {"Cr": 0.05, "Y": -0.13, "Al": -0.08}], "moment_within_spheres_of_topmost_atoms_μB": [{"Cr": 3.13}, {"Cr": 3.57}], "their_moment_within_spheres_in_the_crystal_μB": [{"Cr": 2.89}, {"Cr": 2.89}]}, "ground_state": {"method": "r²SCAN", "program": "dft", "energy_above_hull_meV_per_atom": 0, "magnetic_order": "antiferromagnetic"}, "notes_on_the_results": {"notes": ["Another cut of this face gives 1.63 J/m², as the mean of its two sides."]}, "run_times": {"this_property": ["The learned potential PET-OMat, first guess at the structure, which DFT may not use (26 atoms): 8 s on 4 vCPUs (AMD EPYC).", "The learned potential PET-OMat, screening and relaxations of candidate slabs, 4 runs: from 56 s (at most 96 atoms, 1 face) to 3.3 min (at most 200 atoms, 6 faces) on 16 vCPUs, summing to 6.6 min.", "r²SCAN relaxation in a fixed cell, 5 runs (spin-polarised, cell with vacuum): from 83 s (52 atoms, 21 k-points, 6 steps) to 7.8 min (78 atoms, 16 k-points, 6 steps) on 16 vCPUs, summing to 18 min.", "r²SCAN single point, 8 runs (spin-polarised): from 64 s (26 atoms, 540 k-points) to 4.0 min (78 atoms, 36 k-points, cell with vacuum) on 16 vCPUs, summing to 17 min.", "Together these used 11 vCPU-hours.", "These runs were for 5 cuts of its faces together."]}}